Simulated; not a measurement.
{"formula": "TiSnO4", "space_group": "I4_1md", "property": "large polarons", "method": {"name": "r²SCAN, by Fröhlich's model and Feynman's solution of it, from the band masses, the Born charges and the vibrations at Γ", "program": "dft", "known_error": "In our tests on six simple semiconductors and halides, the electrons' coupling lay within 20% of the value that follows from measurements in five (listed by Devreese, arXiv:cond-mat/0004497) and was half of it in CuCl (whose measured phonon we took from memory), and holes, edges of d or f bands and compounds of Pb, Bi or Po weren't tested."}, "notes": ["Spin–orbit coupling is left out. Where the edge is made of the p, d or f levels of Sn, it can change a mass severalfold, and the other values change with the mass.", "Masses are in electron masses, at the polar phonons' energy from each band edge, and α is the Fröhlich coupling. The model leaves out short-range forces, which can trap a carrier whatever its α.", "The remaining notes are on the crystal's structure and ground state.", "The gap in r²SCAN is typically 20 to 30% too narrow, by our tests."], "caution": "Some of these results are doubtful; see the notes after them.", "structure": {"cell": {"a": 6.618, "c": 6.177}, "sites": [["Ti", "4a", 0, 0, 0], ["Sn", "4a", 0, 0, 0.4978], ["O", "8b", 0, 0.1932, 0.7589], ["O", "8b", 0, 0.1965, 0.2363]], "relaxed_in": "r²SCAN", "starting_structure": "a calculated one from the Alexandria database"}, "values": {"electron_frohlich_coupling": 2.62, "electron_polaron_binding_meV": 202, "electron_polaron_mass_m_e": 1.9, "hole_frohlich_coupling": 3.22, "hole_polaron_binding_meV": 251, "hole_polaron_mass_m_e": 3.6, "mean_longitudinal_polar_phonon_meV": 74}, "ground_state": {"method": "r²SCAN", "program": "dft", "energy_above_hull_meV_per_atom": 49, "magnetic_order": "none"}, "notes_on_the_results": {"notes": ["ε∞ is 5.36 and ε₀ is 100, and 1/ε∞ − 1/ε₀, as a mean over directions, is 0.175. The longitudinal polar modes that screen most lie between 41 and 96 meV.", "Electrons, at Γ: the conductivity mass is 1.1, and α uses ⟨√m⟩² = 1.1. Summed over the polar modes, α is 2.62, and with a mean phonon of 75 meV the length √(ħ/2mω) is 6.7 Å. The polaron is bound by 202 meV, and its mass is 1.9.", "Holes, at Γ: the conductivity mass is 1.8, and α uses ⟨√m⟩² = 1.8. Summed over the polar modes, α is 3.22, and with a mean phonon of 74 meV the length √(ħ/2mω) is 5.4 Å. The polaron is bound by 251 meV, and its mass is 3.6. So heavy a carrier, with so short a length, may really be a small polaron, which this model doesn't describe.", "The remaining notes are on the crystal's structure and ground state.", "Another structure of this formula, one from the Materials Project in space group Cmmm, lies 24 meV per atom below the crystal."]}, "run_times": {"this_property": ["r²SCAN DFPT Γ-point phonons, permittivity and Born charges with their ground state (12 atoms, 5×5×5 k-mesh, 5×5×5 k-mesh for the density and further k-points of its own for the field's response): 26 s on 16 vCPUs (AMD EPYC).", "r²SCAN DFPT Γ-point phonons with their ground state (12 atoms, 8×8×8 k-mesh): 53 s on 16 vCPUs (AMD EPYC).", "r²SCAN single point with band energies (12 atoms, 4×4×4 k-mesh, bands at 49 k-points): 9 s on 4 vCPUs (AMD EPYC).", "Together these used 22 vCPU-minutes."]}}